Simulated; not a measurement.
{"formula": "CaMg2Sb2", "space_group": "P-3m1", "property": "Mössbauer parameters", "of": {"nucleus": "121Sb"}, "method": {"name": "r²SCAN+rVV10", "program": "dft", "known_error": "In our tests its isomer shifts missed 16 measured ones by 0.5 mm/s on average, and its quadrupole couplings missed 83 measured ones of various elements, three of them Sb's, by 10% in the median."}, "notes": ["The parameters are for atoms at rest. The coupling is eQVzz, for a tabulated quadrupole moment Q of −543 mb (Stone, IAEA, INDC(NDS)-0833, 2021).", "The isomer shift is against InSb, from the density at the nucleus by a straight line that is fitted to measured shifts. In our tests that line put InSb itself at +0.47 mm/s, and not at zero. How well it ranks similar crystals hasn't been tested.", "Spin–orbit coupling is left out, which can move the gradients at and beside Sb. In our tests it moved some heavy elements' by next to nothing, and Bi's in Bi₂Se₃ by over half.", "The remaining notes are on the crystal's structure and ground state.", "Without spin–orbit coupling, a narrow gap in r²SCAN+rVV10 of a compound of Sb, Te, Hg or Tl can be too wide as well as too narrow.", "With spin–orbit coupling a gap in r²SCAN+rVV10 is usually too narrow, so it needn't be nearer the real one than the gap without."], "values": {"sites": {"Sb": {"isomer_shift_mm_per_s": 1.61, "quadrupole_coupling_mm_per_s": -0.48, "Vzz_1e21_V_per_m2": 1.09, "asymmetry": 0, "Vzz_axis": "along c (towards a neighbouring Mg)"}}}, "structure": {"cell": {"a": 4.648, "c": 7.523}, "sites": [["Ca", "1a", 0, 0, 0], ["Mg", "2d", "1/3", "2/3", 0.3687], ["Sb", "2d", "1/3", "2/3", 0.7549]], "relaxed_in": "r²SCAN+rVV10", "starting_structure": "a measured one from the Crystallography Open Database"}, "ground_state": {"method": "r²SCAN+rVV10", "program": "dft", "energy_above_hull_meV_per_atom": 0, "magnetic_order": "none"}, "notes_on_the_results": {"notes": ["By Löwdin's projections, Sb's valence shell holds 1.70 s and 4.76 p electrons, of which the p orbital along the axis of Vzz holds 1.58 electrons, and the two across it 1.59 each on average. These counts move charge from anions to cations, so they compare only between sites with like neighbours, and to about 0.03 electron. So small an imbalance says little about the gradient. In a few test crystals an s electron was worth about −19 mm/s of shift, and a p electron +1."]}, "run_times": {"this_property": ["r²SCAN+rVV10 single point with electric field gradients (5 atoms, 320 k-points): 7 s on 4 vCPUs (Intel Xeon).", "r²SCAN+rVV10 single point (5 atoms, 320 k-points): 12 s on 4 vCPUs (AMD EPYC).", "Together these used 76 vCPU-seconds."]}}